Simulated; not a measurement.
{"material": "amorphous Ge₇Se₆₉Te₂₄", "family": "selector and phase-change alloys", "design": {"base": "Se", "second": "Ge", "second_percent": 7, "third": "Te", "third_percent": 24, "fourth": null, "fourth_percent": 0}, "nominal_atomic_percent": {"Ge": 7.0, "Se": 69.0, "Te": 24.0}, "method": "A learned potential (a NEP) made 4 melts of about 100 atoms at 1400 K. The DFT code then cooled them on r²SCAN+rVV10's own forces, from 1200 to 300 K at 14 K/ps under 0.3 GPa, at Γ, with large-core PAW datasets, a cutoff of 300 eV, a smearing of 0.15 eV, steps of 10 fs and a loose convergence of the electrons. It then relaxed the atoms and the volume at 0 K, with its usual datasets. The load was chosen to bring six trial glasses near their measured densities when a learned potential cooled them. So fast a quench leaves more disorder than a real glass has, and the composition may really crystallise or unmix. The DFT code calculated the cells in r²SCAN+rVV10 at Γ, without spin. A cell counts as relaxed if no force is over 0.15 eV/Å. A learned potential proposes how the ions follow a strain or a field, and directions in which it slides are pinned. That can leave one cell's modulus a fifth too high. The moduli are Voigt's averages, an upper bound. Neighbours are counted within 0.4 Å of the sum of their covalent radii but not across four-membered rings, and their means are over the atoms. The mean bond length averages each kind of bond's median. The formation energy is from the elements' crystals, in the same build and at the same cutoff but on their own k-meshes, with no correction. The electrons' responses are plain r²SCAN's. ε∞ and the Born charges are by perturbation theory, on a shifted 2×2×2 mesh. The spectrum is the DFT code's, of independent electrons on a 2×2×2 mesh, with the empty bands raised by HSE06's shift. Tauc's line is fitted where α is 100,000 to 400,000 per cm. The index is at 1550 nm, from that spectrum alone. The index leaves out the defects' absorption, below the Tauc gap or under 0.25 eV in r²SCAN. From that cut up to the foot of the range of Tauc's fit, or to 0.2 eV above the cut if that is higher, ε₂ is capped by a curve of Tauc's form, (1 − cut/E)², which is scaled to meet the spectrum there, so that ε₂ falls to zero with no step. That shape is a choice. The index's standard error holds the cut and the cap still. A nearly gapless cell's index can be a fifth from the others'. In plain r²SCAN the mean gap of the cells is 0.96 eV at Γ, but 0.87 eV on the spectrum's mesh, so a gap at Γ can overstate a cell's band gap.", "check_against_measurements": "None of these values has been checked against measurements.", "density_g_per_cm3": {"mean": 4.674, "standard_error": 0.037, "cells": 4}, "youngs_modulus_gpa": null, "refractive_index": {"mean": 2.991, "standard_error": 0.032, "cells": 4}, "static_dielectric_constant": {"mean": 12.727, "standard_error": 0.531, "cells": 4}, "tauc_gap_ev": {"mean": 1.243, "standard_error": 0.029, "cells": 4}, "mean_coordination": {"mean": 2.19, "standard_error": 0.01, "cells": 4}, "mean_bond_length_angstrom": {"mean": 2.47, "standard_error": 0.003, "cells": 4}, "formation_energy_ev_per_atom": {"mean": 0.022, "standard_error": 0.002, "cells": 4}, "reuss_lower_bound_on_youngs_modulus_gpa": null, "neighbours": {"Ge": {"Se": {"number": 3.679, "median_distance_angstrom": 2.384}, "Te": {"number": 0.321, "median_distance_angstrom": 2.629}}, "Se": {"Ge": {"number": 0.373, "median_distance_angstrom": 2.384}, "Se": {"number": 1.036, "median_distance_angstrom": 2.365}, "Te": {"number": 0.591, "median_distance_angstrom": 2.571}}, "Te": {"Ge": {"number": 0.094, "median_distance_angstrom": 2.629}, "Se": {"number": 1.698, "median_distance_angstrom": 2.571}, "Te": {"number": 0.417, "median_distance_angstrom": 2.773}}}, "spectrum": {"note": "Near and below the gap it includes the defect states that so fast a quench leaves. There one cell's transition can dominate, and so coarse a mesh can exaggerate it.", "photon_energy_ev": [0.2, 0.7, 1.2, 1.7, 2.2, 2.7, 3.2, 3.7, 4.2], "epsilon_2": [0.0, 0.0, 0.067, 2.034, 6.303, 9.194, 10.411, 9.964, 8.405]}, "each_cells_hse06_gap_between_levels_at_gamma_ev": [1.114, 1.473, 1.447, 1.47], "hse06_shift_of_the_spectrum_ev": 0.473, "each_cells_refractive_index": [3.008, 2.976, 2.912, 3.067], "notes_on_the_results": {"why_null": "Values of youngs_modulus_gpa and reuss_lower_bound_on_youngs_modulus_gpa that aren't known to be sound are left out.", "remarks": ["HSE06's highest filled and lowest empty levels at Γ may be a defect's.", "HSE06's shift is how much further apart it puts the six levels on each side of the gap, on average, than r²SCAN does.", "Tauc's line is fitted to the cells' mean r²SCAN spectrum of independent electrons, raised by HSE06's shift, where α is 100,000 to 400,000 cm⁻¹.", "The cells that have a spectrum have a mean density of 4.674 g/cm³.", "The index depends on the place and the shape of its cut. With a linear ramp from 0.2 eV below the cut to 0.2 eV above it, in place of the cap, it would be 2.992."]}, "run_times": ["melt and quench on a learned NEP in LAMMPS, and an anneal on PET-MAD-S 1.6, of which only 4 hot melts are used here, 6 runs (100 atoms): 1,027 to 1,449 s each on 4 vCPUs (AMD EPYC).", "r²SCAN+rVV10 dynamics in the DFT code, for one of a quench's four stages, 16 runs (100 atoms): 189 to 417 s each on one H100.", "r²SCAN+rVV10 relaxation, 4 runs (100 atoms): 121 to 353 s each on 8 vCPUs (AMD EPYC).", "r²SCAN optical spectrum and HSE06 levels in the DFT code, 4 runs (100 atoms): 123 to 143 s each on 16 vCPUs (AMD EPYC).", "r²SCAN+rVV10 elastic constants in the DFT code, with the ions' moves proposed by the learned potential PET-MAD-S 1.6, 4 runs (100 atoms): 230 to 598 s each on 16 vCPUs (AMD EPYC, Intel Xeon).", "r²SCAN response to a field in the DFT code, 4 runs (100 atoms): 23 to 25 s each on one H100.", "r²SCAN+rVV10 force constants in the DFT code, along moves proposed by the learned potential PET-MAD-S 1.6, 4 runs (100 atoms): 144 to 222 s each on 16 vCPUs (AMD EPYC, Intel Xeon)."]}